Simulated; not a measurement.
{"formula": "Na4MoO5", "space_group": "P-1", "property": "relaxed structure and formation energy", "method": {"name": "r²SCAN", "program": "dft", "known_error": "On oxides and halides in our tests, it missed measured formation enthalpies by 0.07 eV per atom and volumes by 1% on average. Its competing phases and elements may have used any of our builds. Put on one zero, their energies agreed within 0.13 meV per atom in nine of ten, but about one magnetic run in fifty ended in another state."}, "notes": ["A learned potential took the relaxation's first steps, and DFT finished it. No distortion of lower symmetry was looked for, except any that an order of spins or orbitals brings, so the crystal may be unstable against one.", "The hull is built from a list of measured and predicted phases of these elements, in the same method. Most of those were relaxed by a learned potential and then loosely by DFT, which in a few left the potential's cell as it was.", "In our tests the cohesive energies of 22 transition metals missed by 0.4 eV per atom on average, and a compound carries its elements' errors in proportion.", "A label such as Na1 counts that element's sites, in the structure's order.", "The formation energy is relative to bcc Na, bcc Mo and O₂ molecules.", "In a wide-gap oxide of Ti, V, Nb, Ta, Mo or W, the gap in r²SCAN is typically 0 to 15% below the measured edge of absorption, by our tests."], "values": {"formation_energy_eV_per_atom": -2.058, "energy_above_hull_meV_per_atom": 0, "cohesive_energy_eV_per_atom": 4.47, "band_gap_eV": 3.28, "gap_is_direct": false, "least_direct_gap_eV": 3.3, "density_g_per_cm3": 3.58, "volume_Å3_per_atom": 12.44, "magnetic_order": "none", "dimensions_of_bonding": 3, "is_polar": false, "nearest_neighbours_Å": {"Mo–O": 1.8, "Na–O": 2.23}, "neighbours": {"Na1": "6 O (2 at 2.31, 2 at 2.34 and 2 at 2.75 Å) [NaO₆ octahedron, uneven bonds, angles 76 to 104°]", "Na2": "6 O (2 at 2.36, 2 at 2.42 and 2 at 2.66 Å) [NaO₆ octahedron, uneven bonds]", "Na3, Na7 and Na9": "6 O at 2.27 to 2.52 Å", "Na4, Na5, Na6 and Na8": "6 O at 2.23 to 2.70 Å [NaO₆ octahedron, uneven bonds, angles 68 to 103°]", "Mo1 and Mo2": "5 O at 1.80 to 1.92 Å [MoO₅ square pyramid]", "O1, O2, O4, O5, O7 and O8": "1 Mo at 1.80 to 1.90 Å and 5 Na at 2.25 to 2.70 Å", "O3 and O10": "1 Mo at 1.89 to 1.92 Å and 5 Na (4 at 2.28 to 2.40 and 1 at 2.69 to 2.75 Å)", "O6 and O9": "1 Mo at 1.86 Å and 4 Na at 2.23 to 2.43 Å"}, "shortest_distances_of_other_pairs_Å": {"Na–Mo": 3.03, "Na–Na": 3.09}, "lowest_mixture_of_other_formulas": [{"formula": "Na2MoO4", "space_group": "Fd-3m", "share_of_atoms": 0.7, "formation_energy_eV_per_atom": -2.239, "structure_is_from": "the Materials Project"}, {"formula": "Na2O", "space_group": "Fm-3m", "share_of_atoms": 0.3, "formation_energy_eV_per_atom": -1.356, "structure_is_from": "the Materials Project"}], "energy_above_that_mixture_meV_per_atom": -84}, "measured": ["Measured at an unlisted temperature: a = 5.651 Å, b = 9.995 Å, c = 10.020 Å, α = 113.35°, β = 96.54° and γ = 96.29° (Haas and Jansen, Zeitschrift für anorganische und allgemeine Chemie 627, 755, 2001; COD 1534864). The relaxed volume is 2.2% smaller. In the measured cell, the relaxed fractional coordinates put every atom within 0.10 Å of its measured place.", "Measured: volume 12.72 Å³/atom (diffraction)."], "structure": {"cell": {"a": 5.617, "b": 9.912, "c": 9.935, "alpha": 113.28, "beta": 96.46, "gamma": 96.24}, "sites": [["Na", "1a", 0, 0, 0], ["Na", "1h", 0.5, 0.5, 0.5], ["Na", "2i", -0.0023, 0.6017, 0.4012], ["Na", "2i", 0.0153, 0.805, 0.1949], ["Na", "2i", 0.2188, 0.5484, 0.9339], ["Na", "2i", 0.2428, 0.946, 0.5375], ["Na", "2i", 0.2635, 0.3558, 0.1576], ["Na", "2i", 0.2817, 0.1521, 0.3589], ["Na", "2i", 0.4916, 0.8967, 0.0895], ["Mo", "2i", 0.2158, 0.785, 0.7523], ["Mo", "2i", 0.4796, 0.2998, 0.7377], ["O", "2i", 0.0608, 0.3555, 0.3499], ["O", "2i", 0.1168, 0.9589, 0.7729], ["O", "2i", 0.1379, 0.7716, 0.9303], ["O", "2i", 0.1933, 0.602, 0.1909], ["O", "2i", 0.1969, 0.1899, 0.5969], ["O", "2i", 0.3355, 0.729, 0.574], ["O", "2i", 0.3771, 0.3222, 0.9094], ["O", "2i", 0.3996, 0.883, 0.3179], ["O", "2i", 0.4048, 0.4672, 0.7119], ["O", "2i", 0.4568, 0.1513, 0.1495]], "relaxed_in": "r²SCAN", "before_relaxation": {"source": "a measured one from the Crystallography Open Database", "space_group": "P-1", "cell": {"a": 5.651, "b": 9.995, "c": 10.02, "alpha": 113.35, "beta": 96.54, "gamma": 96.29}, "sites": [["Na", "1a", 0, 0, 0], ["Na", "1h", 0.5, 0.5, 0.5], ["Na", "2i", 0.0063, 0.601, 0.4006], ["Na", "2i", 0.0159, 0.8052, 0.1915], ["Na", "2i", 0.2084, 0.5448, 0.9301], ["Na", "2i", 0.2475, 0.9448, 0.5319], ["Na", "2i", 0.2678, 0.3533, 0.1544], ["Na", "2i", 0.2857, 0.1552, 0.3602], ["Na", "2i", 0.4845, 0.8943, 0.0868], ["Mo", "2i", 0.2122, 0.7842, 0.7533], ["Mo", "2i", 0.479, 0.2973, 0.7358], ["O", "2i", 0.0591, 0.3555, 0.3511], ["O", "2i", 0.118, 0.9505, 0.7725], ["O", "2i", 0.1362, 0.7725, 0.9337], ["O", "2i", 0.1964, 0.6024, 0.1824], ["O", "2i", 0.1998, 0.191, 0.596], ["O", "2i", 0.33, 0.7283, 0.5789], ["O", "2i", 0.3777, 0.318, 0.9045], ["O", "2i", 0.4099, 0.8892, 0.322], ["O", "2i", 0.4136, 0.4614, 0.7163], ["O", "2i", 0.4652, 0.1554, 0.1519]]}}, "notes_on_the_results": {"notes": ["Through its 6 O, each Na shares edges with 8 to 10 Na and 0 to 3 Mo, and corners with 4 to 6 Na (Na–O–Na 149 to 173°) and 0 to 6 Mo. Through its 5 O, each Mo shares edges with 8 Na, and corners with 8 Na.", "Another structure of this formula, one built by analogy with a form of Li₄MoO₅, in space group I4, lies 3 meV per atom above the crystal, which counts as a tie, and has nearly the same volume.", "The relaxed crystal is itself among the listed phases, one from the Materials Project, and the Materials Project or the COD lists a sample in its space group.", "No moments survive from a start with parallel spins.", "The band gap is indirect, from a point near k = (0.42, 0.33, −0.67) to a point near k = (0.14, −0.34, 0.59). The least direct gap lies at a point near k = (−0.47, 0.13, 0.15). Here k is in the reciprocal axes of the conventional cell."]}, "run_times": {"relaxation_and_ground_state": ["The learned potential PET-MAD, first guess at the structure, which DFT may not use (40 atoms): 14 s on 4 vCPUs (Intel Xeon).", "r²SCAN single point, 2 runs (40 atoms): 39 s (24 k-points, spin-polarised) and 57 s (96 k-points) on 4 vCPUs.", "r²SCAN relaxation (40 atoms, 24 k-points, 5 steps): 37 s on 4 vCPUs (AMD EPYC).", "r²SCAN single point with band energies (40 atoms, 24 k-points, bands at 70 k-points): 58 s on 4 vCPUs (AMD EPYC).", "r²SCAN single point with band energies (40 atoms, 24 k-points, bands at 62 k-points): 3 s on one H100 GPU.", "Together these used 14 vCPU-minutes and 3 s of an H100."]}}